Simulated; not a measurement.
{"formula": "Ba3Zr2O7", "space_group": "I4/mmm", "property": "self-trapping of a carrier as a small polaron", "of": {"carrier": "electron"}, "method": {"name": "r²SCAN supercell at one k-point, searched from several distortions in PBEsol, with the carrier's self-interaction avoided by taking its energy from an orbital of the distorted, neutral cell and its forces from a run with a twentieth of it, and corrected for the cell's size", "program": "VASP 6.6.1, with our DFT code for the permittivities, and pydefect 0.10.1 for the correction", "known_error": "In 34 cases in oxides and halides, of which only three were free holes, it agreed with measurement on whether a carrier traps itself."}, "notes": ["A starting distortion around a single atom was calculated for Zr and Ba, and for no other element.", "Only a few of the crystal's bonds and sites were distorted, so a trap elsewhere isn't ruled out.", "The remaining notes are on the crystal's structure and ground state.", "The gap in r²SCAN is typically 20 to 30% too narrow, by our tests."], "structure": {"cell": {"a": 4.204, "c": 21.853}, "sites": [["Ba", "2a", 0, 0, 0], ["Ba", "4e", 0, 0, 0.186], ["Zr", "4e", 0, 0, 0.4027], ["O", "2b", 0, 0, 0.5], ["O", "4e", 0, 0, 0.307], ["O", "8g", 0, 0.5, 0.0962]], "relaxed_in": "r²SCAN", "starting_structure": "a calculated one from the Materials Project"}, "values": {"trapping_energy_eV": 0.0}, "ground_state": {"method": "r²SCAN", "program": "our DFT code", "energy_above_hull_meV_per_atom": 0, "magnetic_order": "none"}, "notes_on_the_results": {"notes": ["The supercell has 108 atoms, and its images lie 12.6 Å apart. In that cell, at one mean-value k-point, away from Γ, VASP relaxed four starting distortions with PBEsol, in which none bound the electron, and then the likeliest of them with r²SCAN. In r²SCAN, at that k-point, the undistorted cell's lowest empty orbital is 85% on Zr and 11% on Ba, counting only what lies within spheres about the atoms, which would miss much of it if it is s-like.", "No self-trapped electron was found. Held on and around one Ba (one with 9 O neighbours), it costs 0.33 eV more than a free electron at the conduction-band bottom, and is on the verge of spreading out. So the trapping energy is given as 0. A large polaron, wider than the cell, isn't ruled out."]}, "run_times": {"this_property": ["Our DFT code, r²SCAN single point (12 atoms, 64 k-points): 7 s on 4 vCPUs (Intel Xeon 6975P-C).", "Our DFT code, r²SCAN DFPT Γ-point phonons, permittivity and Born charges with their ground state (12 atoms, 64 k-points, further k-points of its own for the field's response): 58 s on 4 vCPUs (AMD EPYC).", "pydefect, finite-size charge corrections, 3 runs: 2 to 5 s each on 4 vCPUs, summing to 10 s."]}}